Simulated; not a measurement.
{"material": "amorphous Ta₂Zr₂O₉ on GaN", "family": "amorphous insulators on GaN and silicon carbide", "design": {"channel": "GaN", "host": "Zr", "guest": "Ta", "share": 0.5, "nitrogen": 0}, "what": "one periodic stack of amorphous Ta₂Zr₂O₉ and GaN(0001), with two interfaces", "formula": "Ga120Ta16Zr16H18N120O81", "method": "Quenched from the melt with the learned potential PET-MAD, and partly relaxed in r²SCAN with the channel's inner planes held. The barriers use this stack's line-up, HSE06 edges for the channel, and dielectric-dependent PBE0 edges for the vibrating glass. The channel is two mirrored halves, whose backs are capped with hydrogen and face each other across a gap.", "check_against_measurements": {"summary": "Barriers for holes were compared with 18 photoemission values from three groups, mostly of simple oxides on GaN. A change of insulator within one group's values was 0.63 eV off, against 1.03 eV for predicting no change, but among the metal oxides alone it was hardly better than predicting no change. Barriers for electrons failed the same check (1.6 eV off, no better than no change), and oxynitrides, the interface's own dipole and the other properties are unchecked.", "properties": {"barrier for holes": {"bar": "missed, with an error in a change of 0.63 eV, where 0.5 was allowed and predicting no change gives 1.03", "least_change_taken_as_resolved": "0.65 eV"}}, "failed": {"barrier for electrons": "an error in a change of 1.63 eV, against a bar of 0.50 and 1.60 for predicting no change"}}, "known_limit": "Against 12 measured cases on GaN and SiC, ten of this method's conduction edges were within about 0.8 eV, as often high as low. MgO's was about 3 eV too low, and that of an oxide of Al and Ti 1.5 eV too high. So a change in the barrier for electrons between insulators was no better than predicting none.", "caveats": ["By our own rule, a cell is partly crystallised if its cations' strongest Bragg peak is over half a perfect crystal's. Glassy ones have 0.15 to 0.4 of it, and some lie between.", "The hybrid's gaps of these glasses can miss those of real films by about 2 eV either way. Silica's is 9.9 eV against a measured 8.9 (Afanas'ev and Stesmans, 2000), and MgO's barriers on GaN are 2.3 eV for holes and 0.1 for electrons, against a measured 1.2 and 2.8 (Supardan and colleagues, 2019)."], "against_photoemission": "This very pair wasn't compared. In the check's Ta₂O₅ on GaN, the insulator's conduction edge over the channel's valence edge is 0.78 eV above one group's measured value, and the barrier for holes is 0.44 eV above one group's measured value. In the check's ZrO₂ on GaN, the insulator's conduction edge over the channel's valence edge is 0.32 eV below one group's measured value, and the barrier for holes is 0.75 eV above one group's measured value. This design may miss by another amount.", "quench_ps": 13.8, "partly_crystallised": false, "strongest_bragg_peak_of_the_cations": 0.418, "barriers_ev": {"electrons": 1.257, "holes": 1.144}, "r2scan_gap_at_one_k_point_ev": 2.361, "largest_force_left_ev_angstrom": 0.23, "structure_from_learned_potential": {"lattice_angstrom": [[9.567, 5.524, 0.0], [-9.567, 5.524, 0.0], [0.0, 0.0, 46.782]], "sites_fractional": [["Ga", 0.0006, 0.5039, 0.6], ["Ga", 0.1673, 0.8344, 0.5989], ["Ga", 0.003, 0.0059, 0.6002], ["Ga", 0.1689, 0.3353, 0.5995], ["Ga", 0.3327, 0.6693, 0.6012], ["Ga", 0.3335, 0.1675, 0.5992], ["Ga", 0.5037, 0.5033, 0.6008], ["Ga", 0.6678, 0.8344, 0.5999], ["Ga", 0.4984, 0.0008, 0.5985], ["Ga", 0.6655, 0.3322, 0.6], ["Ga", 0.8321, 0.6695, 0.5992], ["Ga", 0.8325, 0.1666, 0.597], ["N", 0.167, 0.6685, 0.5856], ["N", 0.3319, 0.0006, 0.5854], ["N", 0.1684, 0.169, 0.5855], ["N", 0.3363, 0.504, 0.5874], ["N", 0.4994, 0.8341, 0.5866], ["N", 0.5001, 0.335, 0.5865], ["N", 0.6659, 0.6671, 0.5853], ["N", 0.8354, 0.0002, 0.5858], ["N", 0.6648, 0.1674, 0.5848], ["N", 0.8318, 0.5004, 0.5869], ["N", 0.0017, 0.8371, 0.5862], ["N", 0.0016, 0.3368, 0.5866], ["Ga", 0.1671, 0.667, 0.5443], ["Ga", 0.333, 0.0001, 0.544], ["Ga", 0.1668, 0.1666, 0.5441], ["Ga", 0.3344, 0.501, 0.545], ["Ga", 0.4998, 0.833, 0.5447], ["Ga", 0.5001, 0.3338, 0.5446], ["Ga", 0.6663, 0.6664, 0.5442], ["Ga", 0.8337, 0.9992, 0.5442], ["Ga", 0.6659, 0.1669, 0.5437], ["Ga", 0.8331, 0.5, 0.5447], ["Ga", 0.0004, 0.8341, 0.5445], ["Ga", 0.0008, 0.3344, 0.5444], ["N", 0.0, 0.5, 0.5306], ["N", 0.1667, 0.8333, 0.5306], ["N", 0.0, 0.0, 0.5306], ["N", 0.1667, 0.3333, 0.5306], ["N", 0.3333, 0.6667, 0.5306], ["N", 0.3333, 0.1667, 0.5306], ["N", 0.5, 0.5, 0.5306], ["N", 0.6667, 0.8333, 0.5306], ["N", 0.5, 0.0, 0.5306], ["N", 0.6667, 0.3333, 0.5306], ["N", 0.8333, 0.6667, 0.5306], ["N", 0.8333, 0.1667, 0.5306], ["Ga", 0.0, 0.5, 0.4887], ["Ga", 0.1667, 0.8333, 0.4887], ["Ga", 0.0, 0.0, 0.4887], ["Ga", 0.1667, 0.3333, 0.4887], ["Ga", 0.3333, 0.6667, 0.4887], ["Ga", 0.3333, 0.1667, 0.4887], ["Ga", 0.5, 0.5, 0.4887], ["Ga", 0.6667, 0.8333, 0.4887], ["Ga", 0.5, 0.0, 0.4887], ["Ga", 0.6667, 0.3333, 0.4887], ["Ga", 0.8333, 0.6667, 0.4887], ["Ga", 0.8333, 0.1667, 0.4887], ["N", 0.1667, 0.6667, 0.475], ["N", 0.3333, 1.0, 0.475], ["N", 0.1667, 0.1667, 0.475], ["N", 0.3333, 0.5, 0.475], ["N", 0.5, 0.8333, 0.475], ["N", 0.5, 0.3333, 0.475], ["N", 0.6667, 0.6667, 0.475], ["N", 0.8333, 1.0, 0.475], ["N", 0.6667, 0.1667, 0.475], ["N", 0.8333, 0.5, 0.475], ["N", 0.0, 0.8333, 0.475], ["N", 1.0, 0.3333, 0.475], ["Ga", 0.1667, 0.6667, 0.4332], ["Ga", 0.3333, 1.0, 0.4332], ["Ga", 0.1667, 0.1667, 0.4332], ["Ga", 0.3333, 0.5, 0.4332], ["Ga", 0.5, 0.8333, 0.4332], ["Ga", 0.5, 0.3333, 0.4332], ["Ga", 0.6667, 0.6667, 0.4332], ["Ga", 0.8333, 1.0, 0.4332], ["Ga", 0.6667, 0.1667, 0.4332], ["Ga", 0.8333, 0.5, 0.4332], ["Ga", 0.0, 0.8333, 0.4332], ["Ga", 1.0, 0.3333, 0.4332], ["N", 0.0, 0.5, 0.4195], ["N", 0.1667, 0.8333, 0.4195], ["N", 0.0, 0.0, 0.4195], ["N", 0.1667, 0.3333, 0.4195], ["N", 0.3333, 0.6667, 0.4195], ["N", 0.3333, 0.1667, 0.4195], ["N", 0.5, 0.5, 0.4195], ["N", 0.6667, 0.8333, 0.4195], ["N", 0.5, 0.0, 0.4195], ["N", 0.6667, 0.3333, 0.4195], ["N", 0.8333, 0.6667, 0.4195], ["N", 0.8333, 0.1667, 0.4195], ["Ga", 0.0, 0.5, 0.3777], ["Ga", 0.1667, 0.8333, 0.3777], ["Ga", 0.0, 0.0, 0.3777], ["Ga", 0.1667, 0.3333, 0.3777], ["Ga", 0.3333, 0.6667, 0.3777], ["Ga", 0.3333, 0.1667, 0.3777], ["Ga", 0.5, 0.5, 0.3777], ["Ga", 0.6667, 0.8333, 0.3777], ["Ga", 0.5, 0.0, 0.3777], ["Ga", 0.6667, 0.3333, 0.3777], ["Ga", 0.8333, 0.6667, 0.3777], ["Ga", 0.8333, 0.1667, 0.3777], ["N", 0.1667, 0.6667, 0.364], ["N", 0.3333, 1.0, 0.364], ["N", 0.1667, 0.1667, 0.364], ["N", 0.3333, 0.5, 0.364], ["N", 0.5, 0.8333, 0.364], ["N", 0.5, 0.3333, 0.364], ["N", 0.6667, 0.6667, 0.364], ["N", 0.8333, 1.0, 0.364], ["N", 0.6667, 0.1667, 0.364], ["N", 0.8333, 0.5, 0.364], ["N", 0.0, 0.8333, 0.364], ["N", 1.0, 0.3333, 0.364], ["H", 0.3333, 1.0, 0.3422], ["H", 0.1667, 0.1667, 0.3422], ["H", 0.3333, 0.5, 0.3422], ["H", 0.5, 0.8333, 0.3422], ["H", 0.6667, 0.6667, 0.3422], ["H", 0.6667, 0.1667, 0.3422], ["H", 0.8333, 0.5, 0.3422], ["H", 0.0, 0.8333, 0.3422], ["H", 1.0, 0.3333, 0.3422], ["Ga", 0.9999, 0.496, 0.9998], ["Ga", 0.1665, 0.8354, 0.0026], ["Ga", 0.9947, 0.995, 0.9992], ["Ga", 0.1642, 0.3296, 0.0017], ["Ga", 0.3322, 0.6666, 0.9998], ["Ga", 0.3304, 0.1666, 0.0009], ["Ga", 0.4996, 0.4988, 0.001], ["Ga", 0.6632, 0.8371, 0.9982], ["Ga", 0.4987, 0.002, 0.0015], ["Ga", 0.6604, 0.329, 0.9986], ["Ga", 0.8328, 0.6635, 0.0007], ["Ga", 0.8365, 0.1668, 0.9978], ["N", 0.1642, 0.6655, 0.0135], ["N", 0.333, 0.002, 0.0149], ["N", 0.1609, 0.1606, 0.0139], ["N", 0.3321, 0.4991, 0.0137], ["N", 0.4985, 0.8344, 0.0142], ["N", 0.4988, 0.333, 0.0146], ["N", 0.6666, 0.6698, 0.0123], ["N", 0.8308, 0.9994, 0.013], ["N", 0.6702, 0.1676, 0.0126], ["N", 0.8302, 0.4946, 0.0125], ["N", 0.9957, 0.8305, 0.0147], ["N", 0.9983, 0.33, 0.0145], ["Ga", 0.1664, 0.6661, 0.0554], ["Ga", 0.3337, 0.0007, 0.0561], ["Ga", 0.1656, 0.1652, 0.0555], ["Ga", 0.3333, 0.5001, 0.0555], ["Ga", 0.5003, 0.8335, 0.0555], ["Ga", 0.5003, 0.3333, 0.0558], ["Ga", 0.667, 0.668, 0.0549], ["Ga", 0.833, 0.0003, 0.0548], ["Ga", 0.6682, 0.1673, 0.0548], ["Ga", 0.8328, 0.4988, 0.0549], ["Ga", 0.9991, 0.8334, 0.0559], ["Ga", 0.9992, 0.3323, 0.0556], ["N", 0.0, 0.5, 0.0692], ["N", 0.1667, 0.8333, 0.0692], ["N", 0.0, 0.0, 0.0692], ["N", 0.1667, 0.3333, 0.0692], ["N", 0.3333, 0.6667, 0.0692], ["N", 0.3333, 0.1667, 0.0692], ["N", 0.5, 0.5, 0.0692], ["N", 0.6667, 0.8333, 0.0692], ["N", 0.5, 0.0, 0.0692], ["N", 0.6667, 0.3333, 0.0692], ["N", 0.8333, 0.6667, 0.0692], ["N", 0.8333, 0.1667, 0.0692], ["Ga", 0.0, 0.5, 0.111], ["Ga", 0.1667, 0.8333, 0.111], ["Ga", 0.0, 0.0, 0.111], ["Ga", 0.1667, 0.3333, 0.111], ["Ga", 0.3333, 0.6667, 0.111], ["Ga", 0.3333, 0.1667, 0.111], ["Ga", 0.5, 0.5, 0.111], ["Ga", 0.6667, 0.8333, 0.111], ["Ga", 0.5, 0.0, 0.111], ["Ga", 0.6667, 0.3333, 0.111], ["Ga", 0.8333, 0.6667, 0.111], ["Ga", 0.8333, 0.1667, 0.111], ["N", 0.1667, 0.6667, 0.1247], ["N", 0.3333, 1.0, 0.1247], ["N", 0.1667, 0.1667, 0.1247], ["N", 0.3333, 0.5, 0.1247], ["N", 0.5, 0.8333, 0.1247], ["N", 0.5, 0.3333, 0.1247], ["N", 0.6667, 0.6667, 0.1247], ["N", 0.8333, 1.0, 0.1247], ["N", 0.6667, 0.1667, 0.1247], ["N", 0.8333, 0.5, 0.1247], ["N", 0.0, 0.8333, 0.1247], ["N", 1.0, 0.3333, 0.1247], ["Ga", 0.1667, 0.6667, 0.1665], ["Ga", 0.3333, 1.0, 0.1665], ["Ga", 0.1667, 0.1667, 0.1665], ["Ga", 0.3333, 0.5, 0.1665], ["Ga", 0.5, 0.8333, 0.1665], ["Ga", 0.5, 0.3333, 0.1665], ["Ga", 0.6667, 0.6667, 0.1665], ["Ga", 0.8333, 1.0, 0.1665], ["Ga", 0.6667, 0.1667, 0.1665], ["Ga", 0.8333, 0.5, 0.1665], ["Ga", 0.0, 0.8333, 0.1665], ["Ga", 1.0, 0.3333, 0.1665], ["N", 0.0, 0.5, 0.1802], ["N", 0.1667, 0.8333, 0.1802], ["N", 0.0, 0.0, 0.1802], ["N", 0.1667, 0.3333, 0.1802], ["N", 0.3333, 0.6667, 0.1802], ["N", 0.3333, 0.1667, 0.1802], ["N", 0.5, 0.5, 0.1802], ["N", 0.6667, 0.8333, 0.1802], ["N", 0.5, 0.0, 0.1802], ["N", 0.6667, 0.3333, 0.1802], ["N", 0.8333, 0.6667, 0.1802], ["N", 0.8333, 0.1667, 0.1802], ["Ga", 0.0, 0.5, 0.2221], ["Ga", 0.1667, 0.8333, 0.2221], ["Ga", 0.0, 0.0, 0.2221], ["Ga", 0.1667, 0.3333, 0.2221], ["Ga", 0.3333, 0.6667, 0.2221], ["Ga", 0.3333, 0.1667, 0.2221], ["Ga", 0.5, 0.5, 0.2221], ["Ga", 0.6667, 0.8333, 0.2221], ["Ga", 0.5, 0.0, 0.2221], ["Ga", 0.6667, 0.3333, 0.2221], ["Ga", 0.8333, 0.6667, 0.2221], ["Ga", 0.8333, 0.1667, 0.2221], ["N", 0.1667, 0.6667, 0.2357], ["N", 0.3333, 1.0, 0.2357], ["N", 0.1667, 0.1667, 0.2357], ["N", 0.3333, 0.5, 0.2357], ["N", 0.5, 0.8333, 0.2357], ["N", 0.5, 0.3333, 0.2357], ["N", 0.6667, 0.6667, 0.2357], ["N", 0.8333, 1.0, 0.2357], ["N", 0.6667, 0.1667, 0.2357], ["N", 0.8333, 0.5, 0.2357], ["N", 0.0, 0.8333, 0.2357], ["N", 1.0, 0.3333, 0.2357], ["H", 0.3333, 1.0, 0.2576], ["H", 0.1667, 0.1667, 0.2576], ["H", 0.3333, 0.5, 0.2576], ["H", 0.5, 0.8333, 0.2576], ["H", 0.6667, 0.6667, 0.2576], ["H", 0.6667, 0.1667, 0.2576], ["H", 0.8333, 0.5, 0.2576], ["H", 0.0, 0.8333, 0.2576], ["H", 1.0, 0.3333, 0.2576], ["O", 0.8733, 0.557, 0.7971], ["O", 0.6521, 0.8679, 0.959], ["Ta", 0.559, 0.0886, 0.7699], ["Ta", 0.6768, 0.1561, 0.6609], ["O", 0.0523, 0.941, 0.908], ["Ta", 0.2428, 0.8139, 0.8842], ["O", 0.9595, 0.9556, 0.96], ["O", 0.6043, 0.8378, 0.7422], ["O", 0.1235, 0.2808, 0.7971], ["O", 0.5646, 0.1831, 0.8416], ["O", 0.8805, 0.4783, 0.8485], ["Zr", 0.6489, 0.6877, 0.6676], ["O", 0.959, 0.4026, 0.9067], ["O", 0.2995, 0.6661, 0.64], ["O", 0.1755, 0.3155, 0.6382], ["O", 0.1667, 0.3192, 0.962], ["O", 0.3395, 0.3087, 0.6842], ["O", 0.6695, 0.5125, 0.6913], ["O", 0.354, 0.7291, 0.9017], ["Zr", 0.7096, 0.3614, 0.8204], ["O", 0.1208, 0.5805, 0.7914], ["O", 0.7923, 0.7841, 0.9206], ["O", 0.6425, 0.9651, 0.9087], ["O", 0.4197, 0.9766, 0.7946], ["O", 0.7494, 0.5184, 0.9034], ["Ta", 0.1574, 0.6517, 0.664], ["O", 0.382, 0.9649, 0.9128], ["Ta", 0.6642, 0.6742, 0.8349], ["Ta", 0.9609, 0.5062, 0.7678], ["Zr", 0.3408, 0.0253, 0.8292], ["O", 0.3526, 0.6904, 0.9616], ["O", 0.227, 0.9791, 0.8688], ["O", 0.8873, 0.1122, 0.8243], ["Ta", 0.1658, 0.1953, 0.6667], ["O", 0.0161, 0.536, 0.639], ["O", 0.5328, 0.5032, 0.6405], ["O", 0.1566, 0.8504, 0.8184], ["O", 0.3336, 0.1591, 0.6391], ["Zr", 0.9795, 0.3455, 0.7092], ["Zr", 0.3378, 0.3637, 0.9357], ["O", 0.3211, 0.1941, 0.8206], ["O", 0.1502, 0.8651, 0.9643], ["O", 0.8097, 0.2816, 0.686], ["Zr", 0.988, 0.8414, 0.6628], ["O", 0.1732, 0.8406, 0.64], ["Ta", 0.0171, 0.9155, 0.8682], ["Ta", 0.9195, 0.1895, 0.7876], ["O", 0.019, 0.698, 0.6864], ["O", 0.011, 0.6768, 0.749], ["Ta", 0.2163, 0.2799, 0.8301], ["O", 0.4837, 0.0154, 0.638], ["Ta", 0.0261, 0.3374, 0.9365], ["O", 0.6328, 0.4943, 0.8299], ["O", 0.3506, 0.4574, 0.8421], ["O", 0.9886, 0.3302, 0.7524], ["Zr", 0.528, 0.3564, 0.6683], ["Zr", 0.4993, 0.8597, 0.7076], ["Ta", 0.002, 0.816, 0.9405], ["O", 0.7135, 0.0695, 0.7774], ["Zr", 0.4683, 0.8496, 0.9371], ["O", 0.5075, 0.4939, 0.9612], ["Ta", 0.9339, 0.1528, 0.8657], ["O", 0.8714, 0.1702, 0.9579], ["O", 0.8518, 0.7792, 0.8447], ["O", 0.1025, 0.3224, 0.8587], ["O", 0.0475, 0.2161, 0.6924], ["O", 0.1804, 0.0174, 0.6818], ["O", 0.2112, 0.4206, 0.9124], ["O", 0.8674, 0.9637, 0.8791], ["O", 0.5094, 0.6988, 0.6917], ["O", 0.6091, 0.2707, 0.7814], ["O", 0.0348, 0.7418, 0.8674], ["Ta", 0.3364, 0.008, 0.6648], ["O", 0.6173, 0.3007, 0.9599], ["O", 0.9675, 0.1705, 0.9097], ["O", 0.0152, 0.4623, 0.962], ["O", 0.7976, 0.1497, 0.6352], ["O", 0.494, 0.0138, 0.7342], ["O", 0.0871, 0.0926, 0.8496], ["O", 0.6599, 0.8143, 0.6381], ["O", 0.0782, 0.716, 0.9163], ["O", 0.6505, 0.307, 0.6398], ["O", 0.5485, 0.6923, 0.8604], ["O", 0.6626, 0.7593, 0.7996], ["O", 0.861, 0.445, 0.7291], ["O", 0.7867, 0.7214, 0.7469], ["Zr", 0.5825, 0.0754, 0.879], ["Zr", 0.8664, 0.6316, 0.7177], ["O", 0.335, 0.1861, 0.9619], ["O", 0.7825, 0.1785, 0.8674], ["O", 0.481, 0.0129, 0.962], ["O", 0.1881, 0.64, 0.8611], ["O", 0.0283, 0.0238, 0.6403], ["Zr", 0.057, 0.6491, 0.8251], ["Ta", 0.7449, 0.8447, 0.7639], ["Ta", 0.4738, 0.1645, 0.9366], ["O", 0.6401, 0.999, 0.6837], ["O", 0.1325, 0.5244, 0.6935], ["O", 0.4762, 0.5378, 0.9081], ["O", 0.3194, 0.8437, 0.685], ["O", 0.4955, 0.1555, 0.683], ["O", 0.84, 0.7022, 0.6377], ["Zr", 0.338, 0.5577, 0.8792], ["O", 0.9072, 0.0223, 0.7667], ["O", 0.4058, 0.9146, 0.8581], ["O", 0.8639, 0.3248, 0.7983], ["Zr", 0.9246, 0.5411, 0.8893], ["Zr", 0.818, 0.9806, 0.928], ["Zr", 0.6614, 0.5896, 0.9287], ["O", 0.8448, 0.6566, 0.9602], ["O", 0.3968, 0.2533, 0.9125], ["O", 0.8382, 0.7921, 0.6912], ["O", 0.6093, 0.2141, 0.9073]]}, "structure_after_r2scan": {"lattice_angstrom": [[9.567, 5.524, 0.0], [-9.567, 5.524, 0.0], [0.0, 0.0, 46.782]], "sites_fractional": [["Ga", 0.0021, 0.5046, 0.6002], ["Ga", 0.1693, 0.8353, 0.5988], ["Ga", 0.0049, 0.0071, 0.6002], ["Ga", 0.1709, 0.3358, 0.5996], ["Ga", 0.3345, 0.67, 0.6009], ["Ga", 0.335, 0.168, 0.5995], ["Ga", 0.5056, 0.5036, 0.6011], ["Ga", 0.669, 0.8349, 0.6001], ["Ga", 0.5002, 0.0017, 0.5987], ["Ga", 0.6672, 0.3325, 0.6004], ["Ga", 0.8338, 0.6706, 0.5994], ["Ga", 0.8337, 0.1669, 0.5973], ["N", 0.1685, 0.6692, 0.5856], ["N", 0.3338, 0.0016, 0.5855], ["N", 0.1703, 0.1698, 0.5855], ["N", 0.3383, 0.5045, 0.5874], ["N", 0.501, 0.8352, 0.5866], ["N", 0.5019, 0.3355, 0.5867], ["N", 0.6674, 0.6677, 0.5854], ["N", 0.8368, 0.0009, 0.5859], ["N", 0.6664, 0.1682, 0.585], ["N", 0.8333, 0.5012, 0.5871], ["N", 0.0036, 0.8383, 0.5864], ["N", 0.0032, 0.3373, 0.5868], ["Ga", 0.1672, 0.6671, 0.5442], ["Ga", 0.3333, 0.0002, 0.544], ["Ga", 0.167, 0.1667, 0.5442], ["Ga", 0.3347, 0.5011, 0.545], ["Ga", 0.5, 0.8333, 0.5447], ["Ga", 0.5004, 0.334, 0.5447], ["Ga", 0.6664, 0.6665, 0.5443], ["Ga", 0.8338, 0.9993, 0.5443], ["Ga", 0.6661, 0.167, 0.5438], ["Ga", 0.8331, 0.5001, 0.5448], ["Ga", 0.0006, 0.8343, 0.5445], ["Ga", 0.001, 0.3345, 0.5445], ["N", 0.0, 0.5, 0.5306], ["N", 0.1667, 0.8333, 0.5306], ["N", 0.0, 0.0, 0.5306], ["N", 0.1667, 0.3333, 0.5306], ["N", 0.3333, 0.6667, 0.5306], ["N", 0.3333, 0.1667, 0.5306], ["N", 0.5, 0.5, 0.5306], ["N", 0.6667, 0.8333, 0.5306], ["N", 0.5, 0.0, 0.5306], ["N", 0.6667, 0.3333, 0.5306], ["N", 0.8333, 0.6667, 0.5306], ["N", 0.8333, 0.1667, 0.5306], ["Ga", 0.0, 0.5, 0.4887], ["Ga", 0.1667, 0.8333, 0.4887], ["Ga", 0.0, 0.0, 0.4887], ["Ga", 0.1667, 0.3333, 0.4887], ["Ga", 0.3333, 0.6667, 0.4887], ["Ga", 0.3333, 0.1667, 0.4887], ["Ga", 0.5, 0.5, 0.4887], ["Ga", 0.6667, 0.8333, 0.4887], ["Ga", 0.5, 0.0, 0.4887], ["Ga", 0.6667, 0.3333, 0.4887], ["Ga", 0.8333, 0.6667, 0.4887], ["Ga", 0.8333, 0.1667, 0.4887], ["N", 0.1667, 0.6667, 0.475], ["N", 0.3333, 1.0, 0.475], ["N", 0.1667, 0.1667, 0.475], ["N", 0.3333, 0.5, 0.475], ["N", 0.5, 0.8333, 0.475], ["N", 0.5, 0.3333, 0.475], ["N", 0.6667, 0.6667, 0.475], ["N", 0.8333, 1.0, 0.475], ["N", 0.6667, 0.1667, 0.475], ["N", 0.8333, 0.5, 0.475], ["N", 0.0, 0.8333, 0.475], ["N", 1.0, 0.3333, 0.475], ["Ga", 0.1667, 0.6667, 0.4332], ["Ga", 0.3333, 1.0, 0.4332], ["Ga", 0.1667, 0.1667, 0.4332], ["Ga", 0.3333, 0.5, 0.4332], ["Ga", 0.5, 0.8333, 0.4332], ["Ga", 0.5, 0.3333, 0.4332], ["Ga", 0.6667, 0.6667, 0.4332], ["Ga", 0.8333, 1.0, 0.4332], ["Ga", 0.6667, 0.1667, 0.4332], ["Ga", 0.8333, 0.5, 0.4332], ["Ga", 0.0, 0.8333, 0.4332], ["Ga", 1.0, 0.3333, 0.4332], ["N", 0.0, 0.5, 0.4195], ["N", 0.1667, 0.8333, 0.4195], ["N", 0.0, 0.0, 0.4195], ["N", 0.1667, 0.3333, 0.4195], ["N", 0.3333, 0.6667, 0.4195], ["N", 0.3333, 0.1667, 0.4195], ["N", 0.5, 0.5, 0.4195], ["N", 0.6667, 0.8333, 0.4195], ["N", 0.5, 0.0, 0.4195], ["N", 0.6667, 0.3333, 0.4195], ["N", 0.8333, 0.6667, 0.4195], ["N", 0.8333, 0.1667, 0.4195], ["Ga", 0.0, 0.5, 0.3777], ["Ga", 0.1667, 0.8333, 0.3777], ["Ga", 0.0, 0.0, 0.3777], ["Ga", 0.1667, 0.3333, 0.3777], ["Ga", 0.3333, 0.6667, 0.3777], ["Ga", 0.3333, 0.1667, 0.3777], ["Ga", 0.5, 0.5, 0.3777], ["Ga", 0.6667, 0.8333, 0.3777], ["Ga", 0.5, 0.0, 0.3777], ["Ga", 0.6667, 0.3333, 0.3777], ["Ga", 0.8333, 0.6667, 0.3777], ["Ga", 0.8333, 0.1667, 0.3777], ["N", 0.1667, 0.6667, 0.364], ["N", 0.3333, 1.0, 0.364], ["N", 0.1667, 0.1667, 0.364], ["N", 0.3333, 0.5, 0.364], ["N", 0.5, 0.8333, 0.364], ["N", 0.5, 0.3333, 0.364], ["N", 0.6667, 0.6667, 0.364], ["N", 0.8333, 1.0, 0.364], ["N", 0.6667, 0.1667, 0.364], ["N", 0.8333, 0.5, 0.364], ["N", 0.0, 0.8333, 0.364], ["N", 1.0, 0.3333, 0.364], ["H", 0.3333, 1.0, 0.3422], ["H", 0.1667, 0.1667, 0.3422], ["H", 0.3333, 0.5, 0.3422], ["H", 0.5, 0.8333, 0.3422], ["H", 0.6667, 0.6667, 0.3422], ["H", 0.6667, 0.1667, 0.3422], ["H", 0.8333, 0.5, 0.3422], ["H", 0.0, 0.8333, 0.3422], ["H", 1.0, 0.3333, 0.3422], ["Ga", 0.0014, 0.4959, 0.9993], ["Ga", 0.1646, 0.8341, 0.0014], ["Ga", 0.9954, 0.9945, 0.9995], ["Ga", 0.1645, 0.3281, 0.0012], ["Ga", 0.3314, 0.666, 1.0], ["Ga", 0.3312, 0.1652, 0.0002], ["Ga", 0.4989, 0.4978, 0.0004], ["Ga", 0.6619, 0.8346, 0.9998], ["Ga", 0.4978, 0.0004, 0.0009], ["Ga", 0.6611, 0.3289, 0.9985], ["Ga", 0.8292, 0.6634, 0.0005], ["Ga", 0.8366, 0.1665, 0.9984], ["N", 0.1637, 0.6654, 0.0133], ["N", 0.332, 1.0, 0.0143], ["N", 0.1625, 0.1601, 0.0137], ["N", 0.3316, 0.498, 0.0134], ["N", 0.4975, 0.8341, 0.0144], ["N", 0.4992, 0.3324, 0.0142], ["N", 0.6634, 0.6674, 0.0132], ["N", 0.8311, 0.999, 0.0132], ["N", 0.6694, 0.1664, 0.0125], ["N", 0.8314, 0.495, 0.012], ["N", 0.9949, 0.8295, 0.0146], ["N", 0.9992, 0.3298, 0.0143], ["Ga", 0.1662, 0.6664, 0.0552], ["Ga", 0.3333, 0.0003, 0.0557], ["Ga", 0.166, 0.1653, 0.0554], ["Ga", 0.3333, 0.4999, 0.0553], ["Ga", 0.4999, 0.8336, 0.0556], ["Ga", 0.5001, 0.3332, 0.0555], ["Ga", 0.6662, 0.6672, 0.0552], ["Ga", 0.8332, 0.0003, 0.055], ["Ga", 0.6678, 0.167, 0.0548], ["Ga", 0.8331, 0.4989, 0.0547], ["Ga", 0.9992, 0.8332, 0.0557], ["Ga", 0.9995, 0.3325, 0.0556], ["N", 0.0, 0.5, 0.0692], ["N", 0.1667, 0.8333, 0.0692], ["N", 0.0, 0.0, 0.0692], ["N", 0.1667, 0.3333, 0.0692], ["N", 0.3333, 0.6667, 0.0692], ["N", 0.3333, 0.1667, 0.0692], ["N", 0.5, 0.5, 0.0692], ["N", 0.6667, 0.8333, 0.0692], ["N", 0.5, 0.0, 0.0692], ["N", 0.6667, 0.3333, 0.0692], ["N", 0.8333, 0.6667, 0.0692], ["N", 0.8333, 0.1667, 0.0692], ["Ga", 0.0, 0.5, 0.111], ["Ga", 0.1667, 0.8333, 0.111], ["Ga", 0.0, 0.0, 0.111], ["Ga", 0.1667, 0.3333, 0.111], ["Ga", 0.3333, 0.6667, 0.111], ["Ga", 0.3333, 0.1667, 0.111], ["Ga", 0.5, 0.5, 0.111], ["Ga", 0.6667, 0.8333, 0.111], ["Ga", 0.5, 0.0, 0.111], ["Ga", 0.6667, 0.3333, 0.111], ["Ga", 0.8333, 0.6667, 0.111], ["Ga", 0.8333, 0.1667, 0.111], ["N", 0.1667, 0.6667, 0.1247], ["N", 0.3333, 1.0, 0.1247], ["N", 0.1667, 0.1667, 0.1247], ["N", 0.3333, 0.5, 0.1247], ["N", 0.5, 0.8333, 0.1247], ["N", 0.5, 0.3333, 0.1247], ["N", 0.6667, 0.6667, 0.1247], ["N", 0.8333, 1.0, 0.1247], ["N", 0.6667, 0.1667, 0.1247], ["N", 0.8333, 0.5, 0.1247], ["N", 0.0, 0.8333, 0.1247], ["N", 1.0, 0.3333, 0.1247], ["Ga", 0.1667, 0.6667, 0.1665], ["Ga", 0.3333, 1.0, 0.1665], ["Ga", 0.1667, 0.1667, 0.1665], ["Ga", 0.3333, 0.5, 0.1665], ["Ga", 0.5, 0.8333, 0.1665], ["Ga", 0.5, 0.3333, 0.1665], ["Ga", 0.6667, 0.6667, 0.1665], ["Ga", 0.8333, 1.0, 0.1665], ["Ga", 0.6667, 0.1667, 0.1665], ["Ga", 0.8333, 0.5, 0.1665], ["Ga", 0.0, 0.8333, 0.1665], ["Ga", 1.0, 0.3333, 0.1665], ["N", 0.0, 0.5, 0.1802], ["N", 0.1667, 0.8333, 0.1802], ["N", 0.0, 0.0, 0.1802], ["N", 0.1667, 0.3333, 0.1802], ["N", 0.3333, 0.6667, 0.1802], ["N", 0.3333, 0.1667, 0.1802], ["N", 0.5, 0.5, 0.1802], ["N", 0.6667, 0.8333, 0.1802], ["N", 0.5, 0.0, 0.1802], ["N", 0.6667, 0.3333, 0.1802], ["N", 0.8333, 0.6667, 0.1802], ["N", 0.8333, 0.1667, 0.1802], ["Ga", 0.0, 0.5, 0.2221], ["Ga", 0.1667, 0.8333, 0.2221], ["Ga", 0.0, 0.0, 0.2221], ["Ga", 0.1667, 0.3333, 0.2221], ["Ga", 0.3333, 0.6667, 0.2221], ["Ga", 0.3333, 0.1667, 0.2221], ["Ga", 0.5, 0.5, 0.2221], ["Ga", 0.6667, 0.8333, 0.2221], ["Ga", 0.5, 0.0, 0.2221], ["Ga", 0.6667, 0.3333, 0.2221], ["Ga", 0.8333, 0.6667, 0.2221], ["Ga", 0.8333, 0.1667, 0.2221], ["N", 0.1667, 0.6667, 0.2357], ["N", 0.3333, 1.0, 0.2357], ["N", 0.1667, 0.1667, 0.2357], ["N", 0.3333, 0.5, 0.2357], ["N", 0.5, 0.8333, 0.2357], ["N", 0.5, 0.3333, 0.2357], ["N", 0.6667, 0.6667, 0.2357], ["N", 0.8333, 1.0, 0.2357], ["N", 0.6667, 0.1667, 0.2357], ["N", 0.8333, 0.5, 0.2357], ["N", 0.0, 0.8333, 0.2357], ["N", 1.0, 0.3333, 0.2357], ["H", 0.3333, 1.0, 0.2576], ["H", 0.1667, 0.1667, 0.2576], ["H", 0.3333, 0.5, 0.2576], ["H", 0.5, 0.8333, 0.2576], ["H", 0.6667, 0.6667, 0.2576], ["H", 0.6667, 0.1667, 0.2576], ["H", 0.8333, 0.5, 0.2576], ["H", 0.0, 0.8333, 0.2576], ["H", 1.0, 0.3333, 0.2576], ["O", 0.8759, 0.5555, 0.7961], ["O", 0.6491, 0.8597, 0.9603], ["Ta", 0.5673, 0.0682, 0.7732], ["Ta", 0.6803, 0.1556, 0.6615], ["O", 0.0643, 0.9172, 0.9048], ["Ta", 0.2892, 0.8094, 0.8785], ["O", 0.961, 0.9607, 0.9604], ["O", 0.6166, 0.8405, 0.7433], ["O", 0.155, 0.3101, 0.7917], ["O", 0.5718, 0.1871, 0.8426], ["O", 0.8879, 0.4747, 0.8482], ["Zr", 0.6558, 0.6903, 0.6675], ["O", 0.9439, 0.3851, 0.9065], ["O", 0.3048, 0.6704, 0.6397], ["O", 0.1823, 0.318, 0.6382], ["O", 0.1667, 0.3105, 0.9617], ["O", 0.3458, 0.3103, 0.6843], ["O", 0.6766, 0.5175, 0.6917], ["O", 0.3617, 0.7127, 0.9016], ["Zr", 0.7206, 0.358, 0.8194], ["O", 0.129, 0.6009, 0.7933], ["O", 0.7994, 0.7952, 0.919], ["O", 0.6521, 0.9589, 0.9087], ["O", 0.4163, 0.9641, 0.797], ["O", 0.7227, 0.5067, 0.902], ["Ta", 0.1629, 0.6567, 0.6636], ["O", 0.4025, 0.9565, 0.9102], ["Ta", 0.6931, 0.6701, 0.835], ["Ta", 0.9758, 0.5161, 0.7676], ["Zr", 0.3584, 0.0443, 0.8294], ["O", 0.3495, 0.6907, 0.9618], ["O", 0.2648, 0.9792, 0.8687], ["O", 0.9605, 0.1412, 0.8222], ["Ta", 0.172, 0.1985, 0.6669], ["O", 0.0201, 0.5385, 0.6391], ["O", 0.5383, 0.5043, 0.6407], ["O", 0.1321, 0.8641, 0.8252], ["O", 0.3367, 0.1593, 0.6393], ["Zr", 0.9874, 0.353, 0.7085], ["Zr", 0.3375, 0.3539, 0.9349], ["O", 0.3229, 0.1915, 0.8145], ["O", 0.1431, 0.8557, 0.9631], ["O", 0.8134, 0.2831, 0.6863], ["Zr", 0.9938, 0.8453, 0.6626], ["O", 0.1781, 0.8431, 0.64], ["Ta", 0.0512, 0.9055, 0.8641], ["Ta", 0.9503, 0.2056, 0.7857], ["O", 0.026, 0.7035, 0.6863], ["O", 0.0274, 0.6854, 0.7485], ["Ta", 0.2177, 0.2753, 0.8267], ["O", 0.4875, 0.0169, 0.6382], ["Ta", 0.0269, 0.3346, 0.9359], ["O", 0.6407, 0.4868, 0.8264], ["O", 0.3628, 0.4434, 0.8395], ["O", 0.0085, 0.3497, 0.7516], ["Zr", 0.5356, 0.3601, 0.669], ["Zr", 0.504, 0.856, 0.7089], ["Ta", 0.9926, 0.81, 0.9394], ["O", 0.7279, 0.0574, 0.7823], ["Zr", 0.4709, 0.8422, 0.9367], ["O", 0.5035, 0.4909, 0.9605], ["Ta", 0.9613, 0.1432, 0.8664], ["O", 0.8709, 0.1694, 0.9583], ["O", 0.8787, 0.7314, 0.8485], ["O", 0.1281, 0.3278, 0.8603], ["O", 0.0538, 0.2219, 0.6923], ["O", 0.1844, 0.0198, 0.6817], ["O", 0.2049, 0.4116, 0.9128], ["O", 0.8944, 0.9488, 0.8682], ["O", 0.5159, 0.6991, 0.6921], ["O", 0.616, 0.2505, 0.7821], ["O", 0.0786, 0.7249, 0.8723], ["Ta", 0.3418, 0.0101, 0.6652], ["O", 0.6245, 0.299, 0.9596], ["O", 0.9691, 0.1534, 0.909], ["O", 0.0243, 0.4603, 0.9617], ["O", 0.8003, 0.1497, 0.6356], ["O", 0.5044, 0.0082, 0.7368], ["O", 0.1315, 0.1052, 0.8537], ["O", 0.6629, 0.8163, 0.6382], ["O", 0.9993, 0.6588, 0.9234], ["O", 0.6547, 0.3076, 0.6402], ["O", 0.5694, 0.674, 0.8594], ["O", 0.7095, 0.7789, 0.8017], ["O", 0.868, 0.4534, 0.7295], ["O", 0.8104, 0.742, 0.7473], ["Zr", 0.6064, 0.0746, 0.8783], ["Zr", 0.8759, 0.6404, 0.7182], ["O", 0.3415, 0.1811, 0.9611], ["O", 0.7982, 0.1528, 0.8625], ["O", 0.4832, 0.0083, 0.9611], ["O", 0.2345, 0.6397, 0.8551], ["O", 0.0331, 0.0269, 0.6402], ["Zr", 0.0487, 0.6509, 0.8266], ["Ta", 0.7656, 0.8631, 0.7647], ["Ta", 0.4868, 0.1645, 0.9357], ["O", 0.6407, 0.9985, 0.6845], ["O", 0.1405, 0.5303, 0.6931], ["O", 0.4662, 0.5264, 0.9076], ["O", 0.3257, 0.8467, 0.6853], ["O", 0.5007, 0.1577, 0.6834], ["O", 0.8441, 0.7041, 0.6379], ["Zr", 0.327, 0.5305, 0.8757], ["O", 0.9294, 0.0436, 0.7631], ["O", 0.4425, 0.9133, 0.8543], ["O", 0.8798, 0.3276, 0.7973], ["Zr", 0.9028, 0.5259, 0.8914], ["Zr", 0.8177, 0.9808, 0.9325], ["Zr", 0.656, 0.5977, 0.9274], ["O", 0.8201, 0.6628, 0.961], ["O", 0.4075, 0.2493, 0.912], ["O", 0.8444, 0.7972, 0.6908], ["O", 0.6268, 0.2103, 0.9069]]}, "definitions": "The barrier for holes is the channel's valence edge less the insulator's, and that for electrons is the insulator's conduction edge less the channel's. By our own rule, the glass's valence edge passes over one filled level for every 20 anions, which in oxides usually puts it 0.2 to 0.7 eV under the highest, and with nitrogen can put it further. Its conduction edge passes over up to as many empty levels that are spread over fewer than ten atoms.", "run_times": ["r²SCAN and HSE06 on the channel's crystal (4 atoms): 11 s on 16 vCPUs (Intel Xeon).", "melt, quench and vibrations of the glass with PET-MAD, 6 runs (104 atoms): 978 to 2,252 s each on 4 vCPUs (AMD EPYC, Intel Xeon).", "r²SCAN relaxation of the glass in the DFT code, 6 runs (104 atoms): 138 to 628 s each on 16 vCPUs (AMD EPYC, Intel Xeon).", "levels of the glass in the DFT code, once with HSE06 and twice with dielectric-dependent PBE0, 6 runs (104 atoms): 210 to 450 s each on 16 vCPUs (AMD EPYC).", "melt and quench of the insulator on the channel with PET-MAD, 10 runs (281 atoms): 1,207 to 1,515 s each on 16 vCPUs (AMD EPYC).", "r²SCAN relaxation of the stack in the DFT code, 10 runs (371 atoms): 382 to 901 s each on 16 vCPUs (AMD EPYC, Intel Xeon)."]}